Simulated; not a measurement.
{"formula": "CrNi9Ge2", "space_group": "P4/mmm", "property": "magnetic ground state among collinear orders", "method": {"name": "r²SCAN", "program": "dft", "known_error": "On metals of V to Ni other than oxides and halides in our tests, it told rightly whether a magnet has a net moment or is an antiferromagnet in 82 of 96, made strong magnets' net moments 14% too large on average, and gave moments to 13 of 22 that have no magnetic order. Its competing phases and elements may have used any of our builds. Put on one zero, their energies agreed within 0.13 meV per atom in nine of ten, but about one magnetic run in fifty ended in another state."}, "notes": ["The moments are spins alone, and a site's is that within a sphere whose radius is about 0.4 of its atom's shortest bond.", "A label such as Ni2 counts that element's sites, in the structure's order.", "The polarisation is averaged over about 0.1 eV.", "Moments that are too large can reverse the polarisation's sign, as they do in iron.", "r²SCAN puts the magnetic metals Cr, Fe and Co too low in energy beside many of their compounds, so one that has been made can seem unstable, most of all where that element is among its competing phases.", "In our tests r²SCAN made most magnetic metals' net moments too large, a few by over half. A weak moment can be several times too large, and even a large one may not be real."], "caution": "Some of these results are doubtful; see the notes after them.", "values": {"magnetic_order": "ferromagnetic", "kind_of_order_is_decided_in_this_method": false, "net_moment_μB_per_formula_unit": 1.9, "magnetisation_T": 0.17, "site_moments_μB": {"Cr": 2.29, "Ni2": 0.03, "Ni4": -0.13}, "spin_polarisation_at_fermi_level_percent": 46, "list_of_orders": [{"order": "parallel spins", "energy_meV_per_magnetic_atom": 0}, {"order": "spins opposed in none of the Cr–Cr pairs at 3.53 Å and all at 10.58 Å", "energy_meV_per_magnetic_atom": 2.7}, {"order": "spins opposed in 1/4 of the Cr–Cr pairs at 3.53 Å and none at 10.58 Å", "energy_meV_per_magnetic_atom": 44}, {"order": "spins opposed in all of the Cr–Cr pairs at 3.53 Å and all at 10.58 Å", "energy_meV_per_magnetic_atom": 77}]}, "structure": {"cell": {"a": 3.53, "c": 10.579}, "sites": [["Cr", "1a", 0, 0, 0], ["Ni", "1c", 0.5, 0.5, 0], ["Ni", "2e", 0, 0.5, 0.5], ["Ni", "2h", 0.5, 0.5, 0.3335], ["Ni", "4i", 0, 0.5, 0.1653], ["Ge", "2g", 0, 0, 0.333]], "relaxed_in": "r²SCAN", "starting_structure": "a calculated one from the Alexandria database"}, "ground_state": {"method": "r²SCAN", "program": "dft", "energy_above_hull_meV_per_atom": 18}, "notes_on_the_results": {"notes": ["By their coarse meshes of k-points, the list's energies can be several meV off.", "The magnetic order is undecided, since the lowest states are too close to rank with confidence. One of them has opposed spins and no net moment, and the values are for another.", "This is the lowest state found from nine collinear starts. The list's distances and energies, per Cr, are from rougher runs with fewer k-points, on the structure relaxed from parallel spins. With the full k-points, and relaxed only where that promised a gain, the best other state lies 2.9 meV per Cr higher. The list leaves out further states, from +77 up."]}}